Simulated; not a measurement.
{"formula": "NaTlZrF6", "space_group": "P-31c", "property": "spin–orbit splittings at the band edges", "method": {"name": "r²SCAN with spin–orbit coupling", "program": "dft", "known_error": "In our tests on 11 semiconductors with no atom heavier than tellurium, r²SCAN's split-off energies were typically 5% under the measured ones (in Carrier and Wei, arXiv:cond-mat/0403409), while its gaps are usually too narrow, and its spin splittings have had only one test against measurement (Sakano et al., arXiv:1205.3005)."}, "notes": ["The bands, and so the gap, were made self-consistent with spin–orbit coupling, with no atom moved.", "The crystal has an inversion, which with time reversal keeps every level twofold, so no band's spins are split.", "The remaining notes are on the crystal's structure and ground state.", "The gap of a halide in r²SCAN is typically 25 to 35% too narrow, by our tests.", "With spin–orbit coupling a gap in r²SCAN is usually too narrow, so it needn't be nearer the real one than the gap without."], "values": {"r²SCAN_gap_without_the_coupling_eV": 5.97, "r²SCAN_gap_with_the_coupling_eV": 5.67, "valence_top_at": "Γ", "conduction_bottom_at": "Γ", "valence_spin_splitting_meV": 0, "valence_spin_splitting_coefficient_α_eV_Å": 0, "conduction_spin_splitting_meV": 0, "conduction_spin_splitting_coefficient_α_eV_Å": 0}, "structure": {"cell": {"a": 5.864, "c": 11.368}, "sites": [["Na", "2c", "1/3", "2/3", 0.25], ["Tl", "2b", 0, 0, 0], ["Zr", "2d", "2/3", "1/3", 0.25], ["F", "12i", 0.0348, 0.3966, 0.6507]], "relaxed_in": "r²SCAN", "starting_structure": "a calculated one from the Alexandria database"}, "ground_state": {"method": "r²SCAN", "program": "dft", "energy_above_hull_meV_per_atom": 42, "magnetic_order": "none"}, "notes_on_the_results": {"notes": ["Without the coupling, neither edge is a threefold level that lies clear of the other bands, so no split-off energy is given."]}, "run_times": {"this_property": ["r²SCAN+SOC single point with band energies (18 atoms, 32 k-points, with a search for the band edges over many further k-points): 14 s on 16 vCPUs (Intel Xeon)."]}}